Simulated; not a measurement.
{"formula": "NaGdW2O8", "space_group": "I-4", "property": "Bader charges", "method": {"name": "r²SCAN, with Bader's analysis of the density", "program": "our DFT code", "known_error": "In our tests on over 100 crystals, our DFT code's and VASP's mean charges of an element differed by 0.01 e in the median, and by about 0.3 e at most, in perchlorates, where our DFT code's match a calculation with all the electrons."}, "notes": ["A Bader charge is not an oxidation state: in a salt it's usually smaller, and in an alloy it also counts how the atoms share the space.", "Our own script averages the atoms' charges, and gives any maximum of the density on a bond between two like atoms of a non-metal or metalloid to those atoms.", "The values leave out spin–orbit coupling.", "The remaining notes are on the crystal's structure and ground state.", "In a wide-gap oxide of Ti, V, Nb, Ta, Mo or W, the gap in r²SCAN is typically 0 to 15% below the measured edge of absorption, by our tests.", "r²SCAN can choose the wrong magnetic order, or give one to a crystal that really has none."], "caution": "The crystal's structure or ground state is in some doubt; see the notes after the results.", "structure": {"cell": {"a": 5.238, "c": 11.292}, "sites": [["Na", "2a", 0, 0, 0], ["Gd", "2c", 0, 0.5, 0.25], ["W", "2b", 0, 0, 0.5], ["W", "2d", 0, 0.5, 0.75], ["O", "8g", 0.1482, 0.2405, 0.4109], ["O", "8g", 0.1612, 0.7412, 0.8335]], "relaxed_in": "r²SCAN", "starting_structure": "a calculated one, made by putting other elements into a structure from the Materials Project or the Crystallography Open Database and relaxing it with the learned potential PET-OMat"}, "values": {"mean_charges_e": {"Na": 0.9, "Gd": 2.29, "W": 3.0, "O": -1.15}, "mean_basin_volumes_Å3": {"Na": 8.1, "Gd": 14.1, "W": 10.0, "O": 14.1}}, "ground_state": {"method": "r²SCAN", "program": "our DFT code", "energy_above_hull_meV_per_atom": 0, "magnetic_order": "ferromagnetic", "kind_of_order_is_decided_in_this_method": false}, "notes_on_the_results": {"notes": ["The remaining notes are on the crystal's structure and ground state.", "The magnetic order is undecided, since the lowest states are too close to rank with confidence."]}, "run_times": {"this_property": ["Our DFT code, r²SCAN single point with Bader charges (12 atoms, 256 k-points, spin-polarised): 2.2 min on 4 vCPUs (Intel Xeon)."]}}